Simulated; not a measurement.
{"material": "amorphous Si₀.₉La₀.₁O₁.₄₂N₀.₃₅ on GaAs", "family": "amorphous insulators on silicon, germanium and other cubic channels", "design": {"channel": "GaAs", "host": "Si", "guest": "La", "share": 0.1, "nitrogen": 0.2}, "what": "one periodic stack of amorphous Si₀.₉La₀.₁O₁.₄₂N₀.₃₅ and GaAs(001), with two interfaces", "formula": "Ga48La5As40N21O84Si48", "method": "A stack is periodic, with two abrupt interfaces on GaAs(001), and has no native oxide, interlayer, hydrogen or fixed charge. Both of the channel's faces end in Ga. The insulator has just enough extra anions to take the electrons of the faces' cut bonds. The insulator was melted and quenched between the faces by the learned potential PET-MAD, with every mass set to 25 u, under restraints that keep the channel whole, its back bonds free of anions, the anions apart and the film unpolarised. Then r²SCAN relaxed it for up to about eight steps at one k-point, with the channel's inner planes held, and lined up the two sides by the potentials at their atoms. The insulator's edges are medians over 6 cells of the glass alone, which PET-MAD quenched and r²SCAN relaxed. They are from PBE0 with 1/ε∞ of exact exchange, in one snapshot of PET-MAD's zero-point and 300 K vibrations. The channel's edges are HSE06's at r²SCAN's lattice, with the valence edge raised as spin–orbit coupling raises r²SCAN's. The code is our DFT code, but for the channel's lattice and spin–orbit shift and the glass's ε∞, which are VASP's.", "check_against_measurements": {"summary": "This method failed its check, against internal photoemission from one group on 12 channels and photoemission from seven groups on silicon. Between channels, a change in the insulator's conduction edge over the channel's valence edge was 0.68 eV off (root mean square), where 0.5 was allowed and predicting no change gives 0.70. A change of insulator was 0.69 eV off for electrons, against 0.64, and 0.87 for holes, against 0.92. Without silica, both were about twice as far off as predicting no change. Against internal photoemission, the conduction edges of insulators other than silica lay 0.5 eV too low on silicon, on average, and 0.5 eV too high on germanium. Barriers for holes were 0.7 eV too high on average, and Al₂O₃'s and HfO₂'s on silicon 0.9 to 2.3 eV too high. Nine of the alloy channels weren't compared, SiGe among them. The channel's gap, which the barrier for electrons subtracts, is unchecked, as are the density, the permittivity and the bonds.", "properties": {}}, "caveats": ["The potential feels no long-range field, and it sets where the ions near the interface end up, and so the interface's dipole. Melting eight pairs again in r²SCAN moved their mean barriers by up to 0.7 eV, and the standard errors leave that out.", "A stack has a gap if r²SCAN gives it over 0.3 eV at its one k-point. The others are averaged in, and the mean is unsound if they are the majority.", "By our own rule, a cell is partly crystallised if its cations' strongest Bragg peak is over half a perfect crystal's. Glassy ones have 0.15 to 0.4 of it, and some lie between.", "The hybrid's gaps of these glasses can miss those of real films by about 2 eV either way. Silica's is 9.9 eV against a measured 8.9 (Afanas'ev and Stesmans, 2000)."], "this_stack": {"electron_barrier_ev": 2.847, "hole_barrier_ev": 2.887, "r2scan_gap_at_one_k_point_ev": 1.497}, "mean_of_all_stacks": {"electron_barrier_ev": 3.13, "hole_barrier_ev": 2.609, "percent_with_a_gap": 80.0}, "partly_crystallised": false, "strongest_bragg_peak_of_the_cations": 0.207, "mean_atom_of_the_channel_faces": {"bonds_to_insulator_anions": 1.875, "bonds_to_insulator_cations": 0.125, "bonds_along_the_face": 0.0, "share_with_under_four_bonds": 0.125}, "largest_force_left_ev_angstrom": 0.09, "quench_ps": 13.8, "structure_from_learned_potential": {"lattice_angstrom": [[11.336, 0.0, 0.0], [0.0, 11.336, 0.0], [0.0, 0.0, 33.033]], "sites_fractional": [["Ga", 0.0207, 0.0313, 0.4237], ["Ga", 0.2279, 0.2484, 0.4256], ["Ga", 0.0208, 0.516, 0.414], ["Ga", 0.2258, 0.7259, 0.4317], ["Ga", 0.5356, 0.0344, 0.4355], ["Ga", 0.7296, 0.2426, 0.4191], ["Ga", 0.4235, 0.4652, 0.4347], ["Ga", 0.7751, 0.7854, 0.4353], ["As", 0.1208, 0.3666, 0.376], ["As", 0.378, 0.1252, 0.3912], ["As", 0.1276, 0.8755, 0.3893], ["As", 0.3711, 0.6272, 0.3876], ["As", 0.6037, 0.3871, 0.3892], ["As", 0.875, 0.1297, 0.3822], ["As", 0.6284, 0.8821, 0.3903], ["As", 0.8652, 0.6356, 0.3884], ["Ga", 0.9954, 0.2465, 0.3379], ["Ga", 0.2561, 0.0013, 0.3453], ["Ga", 0.9989, 0.7527, 0.3439], ["Ga", 0.2533, 0.5033, 0.3417], ["Ga", 0.4971, 0.25, 0.3444], ["Ga", 0.7483, 0.9956, 0.3428], ["Ga", 0.5043, 0.7503, 0.3457], ["Ga", 0.7415, 0.5017, 0.345], ["As", 0.125, 0.125, 0.3003], ["As", 0.375, 0.375, 0.3003], ["As", 0.125, 0.625, 0.3003], ["As", 0.375, 0.875, 0.3003], ["As", 0.625, 0.125, 0.3003], ["As", 0.875, 0.375, 0.3003], ["As", 0.625, 0.625, 0.3003], ["As", 0.875, 0.875, 0.3003], ["Ga", 0.0, 0.0, 0.2574], ["Ga", 0.25, 0.25, 0.2574], ["Ga", 0.0, 0.5, 0.2574], ["Ga", 0.25, 0.75, 0.2574], ["Ga", 0.5, 0.0, 0.2574], ["Ga", 0.75, 0.25, 0.2574], ["Ga", 0.5, 0.5, 0.2574], ["Ga", 0.75, 0.75, 0.2574], ["As", 0.125, 0.375, 0.2145], ["As", 0.375, 0.125, 0.2145], ["As", 0.125, 0.875, 0.2145], ["As", 0.375, 0.625, 0.2145], ["As", 0.625, 0.375, 0.2145], ["As", 0.875, 0.125, 0.2145], ["As", 0.625, 0.875, 0.2145], ["As", 0.875, 0.625, 0.2145], ["Ga", 0.0, 0.25, 0.1716], ["Ga", 0.25, 0.0, 0.1716], ["Ga", 0.0, 0.75, 0.1716], ["Ga", 0.25, 0.5, 0.1716], ["Ga", 0.5, 0.25, 0.1716], ["Ga", 0.75, 0.0, 0.1716], ["Ga", 0.5, 0.75, 0.1716], ["Ga", 0.75, 0.5, 0.1716], ["As", 0.125, 0.125, 0.1287], ["As", 0.375, 0.375, 0.1287], ["As", 0.125, 0.625, 0.1287], ["As", 0.375, 0.875, 0.1287], ["As", 0.625, 0.125, 0.1287], ["As", 0.875, 0.375, 0.1287], ["As", 0.625, 0.625, 0.1287], ["As", 0.875, 0.875, 0.1287], ["Ga", 0.9963, 0.0078, 0.0861], ["Ga", 0.2512, 0.2518, 0.0825], ["Ga", 0.0111, 0.4946, 0.0863], ["Ga", 0.2546, 0.7512, 0.0828], ["Ga", 0.5001, 0.999, 0.0852], ["Ga", 0.755, 0.2463, 0.0864], ["Ga", 0.4858, 0.5097, 0.0864], ["Ga", 0.749, 0.7564, 0.087], ["As", 0.1359, 0.3863, 0.0361], ["As", 0.3785, 0.1215, 0.0393], ["As", 0.1339, 0.8991, 0.0441], ["As", 0.3742, 0.6225, 0.0347], ["As", 0.6175, 0.3799, 0.0516], ["As", 0.8822, 0.1323, 0.0407], ["As", 0.6355, 0.8853, 0.0423], ["As", 0.8804, 0.6248, 0.0478], ["Ga", 0.9788, 0.2882, 0.9978], ["Ga", 0.2513, 0.0073, 0.99], ["Ga", 0.0268, 0.7426, 0.0159], ["Ga", 0.2776, 0.4765, 0.9809], ["Ga", 0.5412, 0.228, 0.0075], ["Ga", 0.7435, 0.0286, 0.9952], ["Ga", 0.543, 0.7266, 0.0038], ["Ga", 0.7385, 0.505, 0.0112], ["Si", 0.0818, 0.8709, 0.566], ["O", 0.4115, 0.3992, 0.9635], ["N", 0.0153, 0.9401, 0.526], ["Si", 0.5606, 0.6516, 0.7921], ["Si", 0.1626, 0.6505, 0.6037], ["Si", 0.8412, 0.2882, 0.832], ["O", 0.5095, 0.3675, 0.7561], ["Si", 0.6417, 0.4648, 0.8596], ["O", 0.8684, 0.9099, 0.4601], ["O", 0.594, 0.5806, 0.6182], ["N", 0.8122, 0.0921, 0.521], ["Si", 0.5609, 0.593, 0.6662], ["O", 0.6532, 0.7457, 0.7751], ["La", 0.558, 0.848, 0.5265], ["O", 0.6283, 0.3665, 0.5919], ["O", 0.2999, 0.321, 0.6535], ["O", 0.6622, 0.6236, 0.9833], ["O", 0.2599, 0.5452, 0.5957], ["Si", 0.1946, 0.5031, 0.8052], ["Si", 0.4206, 0.8709, 0.9385], ["O", 0.4482, 0.2383, 0.5909], ["N", 0.1746, 0.7433, 0.5616], ["O", 0.3285, 0.4574, 0.797], ["Si", 0.342, 0.1134, 0.9111], ["Si", 0.9795, 0.0915, 0.7133], ["O", 0.9404, 0.7998, 0.931], ["O", 0.6137, 0.8053, 0.872], ["La", 0.7228, 0.896, 0.7405], ["N", 0.0362, 0.2767, 0.9444], ["O", 0.2683, 0.7644, 0.4843], ["O", 0.5845, 0.0176, 0.7238], ["Si", 0.756, 0.0212, 0.5635], ["O", 0.6106, 0.5446, 0.8193], ["Si", 0.0475, 0.4859, 0.7295], ["O", 0.9245, 0.9889, 0.7482], ["O", 0.9109, 0.4547, 0.7254], ["N", 0.9964, 0.0328, 0.9569], ["O", 0.4256, 0.2313, 0.9103], ["Si", 0.5327, 0.3145, 0.561], ["N", 0.1237, 0.0507, 0.7283], ["O", 0.0914, 0.8317, 0.7632], ["O", 0.9759, 0.0222, 0.6689], ["Si", 0.1767, 0.479, 0.4726], ["Si", 0.23, 0.0216, 0.827], ["N", 0.6497, 0.1407, 0.4539], ["O", 0.6433, 0.5706, 0.541], ["O", 0.2414, 0.3277, 0.5747], ["O", 0.8585, 0.1438, 0.8353], ["Si", 0.4968, 0.0922, 0.6953], ["Si", 0.4983, 0.5509, 0.5226], ["Si", 0.9144, 0.3766, 0.4965], ["O", 0.4988, 0.937, 0.4769], ["O", 0.9723, 0.3089, 0.533], ["O", 0.1223, 0.4229, 0.693], ["Si", 0.7328, 0.29, 0.9553], ["Si", 0.2608, 0.1141, 0.7419], ["O", 0.8629, 0.3219, 0.7859], ["N", 0.2985, 0.0603, 0.7854], ["Si", 0.0605, 0.9697, 0.7687], ["O", 0.9988, 0.4893, 0.9111], ["O", 0.6543, 0.7018, 0.6794], ["O", 0.1931, 0.6441, 0.7941], ["O", 0.8757, 0.6669, 0.5439], ["O", 0.8359, 0.0291, 0.604], ["O", 0.7188, 0.3276, 0.7251], ["Si", 0.3204, 0.728, 0.6769], ["Si", 0.081, 0.1337, 0.9336], ["N", 0.2289, 0.1119, 0.9458], ["Si", 0.7754, 0.6116, 0.5148], ["N", 0.6694, 0.1684, 0.9771], ["O", 0.2259, 0.501, 0.9299], ["N", 0.3746, 0.7893, 0.8952], ["O", 0.2052, 0.7036, 0.6471], ["O", 0.0332, 0.4119, 0.4682], ["O", 0.5104, 0.5384, 0.4751], ["O", 0.0581, 0.1346, 0.8841], ["Si", 0.857, 0.3239, 0.737], ["O", 0.7768, 0.9352, 0.9499], ["O", 0.3549, 0.8596, 0.6656], ["Si", 0.9704, 0.0674, 0.853], ["Si", 0.0793, 0.7602, 0.9292], ["Si", 0.6844, 0.495, 0.5934], ["O", 0.7995, 0.8806, 0.6644], ["Si", 0.2496, 0.3611, 0.6982], ["O", 0.3029, 0.1133, 0.5316], ["O", 0.6156, 0.3619, 0.9434], ["N", 0.284, 0.3811, 0.4559], ["O", 0.0262, 0.6111, 0.6063], ["La", 0.0957, 0.148, 0.5245], ["O", 0.5391, 0.8008, 0.9524], ["O", 0.8318, 0.4948, 0.4953], ["O", 0.5782, 0.4662, 0.6866], ["O", 0.4566, 0.7199, 0.8194], ["O", 0.3547, 0.0755, 0.7044], ["O", 0.7781, 0.8879, 0.5395], ["O", 0.164, 0.4771, 0.8517], ["O", 0.7166, 0.5485, 0.8892], ["Si", 0.2282, 0.8024, 0.8794], ["Si", 0.9535, 0.3492, 0.9085], ["N", 0.0713, 0.0236, 0.8165], ["N", 0.8251, 0.4905, 0.595], ["O", 0.6142, 0.2563, 0.5252], ["O", 0.4818, 0.5953, 0.7558], ["O", 0.2386, 0.8764, 0.8382], ["O", 0.2474, 0.2546, 0.7302], ["O", 0.277, 0.1227, 0.6133], ["O", 0.5126, 0.4305, 0.8811], ["Si", 0.9088, 0.9486, 0.93], ["O", 0.9498, 0.3381, 0.8593], ["Si", 0.8775, 0.9475, 0.5079], ["O", 0.0612, 0.6286, 0.7278], ["O", 0.9051, 0.9646, 0.8803], ["O", 0.603, 0.8457, 0.619], ["Si", 0.5853, 0.3469, 0.715], ["O", 0.2681, 0.7284, 0.7229], ["O", 0.5269, 0.2327, 0.6935], ["O", 0.3338, 0.8713, 0.9768], ["O", 0.1863, 0.9698, 0.5765], ["O", 0.4276, 0.638, 0.6694], ["N", 0.6133, 0.0313, 0.5697], ["N", 0.225, 0.5315, 0.5187], ["O", 0.5168, 0.0499, 0.6487], ["O", 0.2867, 0.0876, 0.8666], ["N", 0.1318, 0.6842, 0.8879], ["O", 0.8121, 0.2863, 0.4746], ["La", 0.7268, 0.718, 0.9225], ["Si", 0.3183, 0.2601, 0.6104], ["Si", 0.483, 0.358, 0.923], ["Si", 0.9087, 0.9426, 0.6346], ["O", 0.1044, 0.4433, 0.7729], ["Si", 0.7123, 0.7814, 0.6426], ["O", 0.3339, 0.4631, 0.7165], ["O", 0.8059, 0.7193, 0.614], ["O", 0.7134, 0.3462, 0.8449], ["Si", 0.2621, 0.6835, 0.5238], ["Si", 0.3098, 0.0397, 0.5716], ["O", 0.7233, 0.7081, 0.4833], ["Si", 0.4834, 0.7762, 0.8621], ["Si", 0.2902, 0.4557, 0.5582], ["O", 0.8204, 0.2898, 0.9169], ["O", 0.4132, 0.9467, 0.5847], ["Si", 0.1311, 0.5336, 0.8958], ["O", 0.1606, 0.8755, 0.9163], ["O", 0.4358, 0.0063, 0.9227], ["N", 0.4404, 0.4323, 0.5472], ["Si", 0.1553, 0.7092, 0.7524], ["N", 0.0156, 0.8679, 0.6119], ["O", 0.4141, 0.6674, 0.5354], ["O", 0.8188, 0.3752, 0.9859], ["La", 0.1916, 0.9617, 0.6571], ["Si", 0.7145, 0.1871, 0.4969], ["N", 0.9233, 0.2186, 0.7125], ["Si", 0.8898, 0.619, 0.5917], ["O", 0.112, 0.1418, 0.4527], ["Si", 0.4116, 0.4703, 0.7577], ["Si", 0.5411, 0.9763, 0.6089], ["N", 0.1349, 0.5944, 0.4436], ["O", 0.1025, 0.6915, 0.9711]]}, "structure_after_r2scan": {"lattice_angstrom": [[11.336, 0.0, 0.0], [0.0, 11.336, 0.0], [0.0, 0.0, 33.033]], "sites_fractional": [["Ga", 0.0284, 0.0331, 0.4201], ["Ga", 0.2284, 0.2447, 0.4251], ["Ga", 0.0181, 0.5117, 0.4148], ["Ga", 0.2252, 0.7177, 0.4345], ["Ga", 0.5322, 0.0246, 0.4347], ["Ga", 0.726, 0.2367, 0.4204], ["Ga", 0.4216, 0.4589, 0.4355], ["Ga", 0.7665, 0.77, 0.4367], ["As", 0.1186, 0.364, 0.3761], ["As", 0.3772, 0.1216, 0.3909], ["As", 0.1292, 0.8691, 0.39], ["As", 0.3698, 0.6232, 0.3886], ["As", 0.6024, 0.3827, 0.39], ["As", 0.8722, 0.1266, 0.3826], ["As", 0.6267, 0.8738, 0.39], ["As", 0.8636, 0.6304, 0.3884], ["Ga", 0.9927, 0.244, 0.338], ["Ga", 0.2547, 0.9993, 0.3452], ["Ga", 0.9977, 0.7506, 0.3442], ["Ga", 0.2518, 0.5017, 0.3421], ["Ga", 0.4959, 0.2474, 0.3444], ["Ga", 0.7457, 0.9914, 0.3431], ["Ga", 0.5015, 0.7478, 0.3457], ["Ga", 0.7399, 0.4981, 0.345], ["As", 0.125, 0.125, 0.3003], ["As", 0.375, 0.375, 0.3003], ["As", 0.125, 0.625, 0.3003], ["As", 0.375, 0.875, 0.3003], ["As", 0.625, 0.125, 0.3003], ["As", 0.875, 0.375, 0.3003], ["As", 0.625, 0.625, 0.3003], ["As", 0.875, 0.875, 0.3003], ["Ga", 0.0, 0.0, 0.2574], ["Ga", 0.25, 0.25, 0.2574], ["Ga", 0.0, 0.5, 0.2574], ["Ga", 0.25, 0.75, 0.2574], ["Ga", 0.5, 0.0, 0.2574], ["Ga", 0.75, 0.25, 0.2574], ["Ga", 0.5, 0.5, 0.2574], ["Ga", 0.75, 0.75, 0.2574], ["As", 0.125, 0.375, 0.2145], ["As", 0.375, 0.125, 0.2145], ["As", 0.125, 0.875, 0.2145], ["As", 0.375, 0.625, 0.2145], ["As", 0.625, 0.375, 0.2145], ["As", 0.875, 0.125, 0.2145], ["As", 0.625, 0.875, 0.2145], ["As", 0.875, 0.625, 0.2145], ["Ga", 0.0, 0.25, 0.1716], ["Ga", 0.25, 0.0, 0.1716], ["Ga", 0.0, 0.75, 0.1716], ["Ga", 0.25, 0.5, 0.1716], ["Ga", 0.5, 0.25, 0.1716], ["Ga", 0.75, 0.0, 0.1716], ["Ga", 0.5, 0.75, 0.1716], ["Ga", 0.75, 0.5, 0.1716], ["As", 0.125, 0.125, 0.1287], ["As", 0.375, 0.375, 0.1287], ["As", 0.125, 0.625, 0.1287], ["As", 0.375, 0.875, 0.1287], ["As", 0.625, 0.125, 0.1287], ["As", 0.875, 0.375, 0.1287], ["As", 0.625, 0.625, 0.1287], ["As", 0.875, 0.875, 0.1287], ["Ga", 0.9966, 0.0067, 0.0859], ["Ga", 0.2512, 0.249, 0.0829], ["Ga", 0.011, 0.4942, 0.0862], ["Ga", 0.2555, 0.7487, 0.0826], ["Ga", 0.4989, 0.9996, 0.085], ["Ga", 0.7543, 0.2452, 0.0861], ["Ga", 0.4869, 0.5086, 0.0865], ["Ga", 0.7491, 0.7557, 0.0868], ["As", 0.1329, 0.3794, 0.0367], ["As", 0.3746, 0.1192, 0.0395], ["As", 0.1333, 0.8948, 0.0441], ["As", 0.3729, 0.616, 0.0346], ["As", 0.6144, 0.3755, 0.0518], ["As", 0.877, 0.1268, 0.0403], ["As", 0.6311, 0.8813, 0.0425], ["As", 0.8769, 0.6216, 0.0476], ["Ga", 0.976, 0.2794, 0.9981], ["Ga", 0.25, 0.9985, 0.9902], ["Ga", 0.024, 0.7385, 0.0162], ["Ga", 0.2798, 0.4581, 0.9833], ["Ga", 0.5234, 0.2391, 0.0048], ["Ga", 0.7318, 0.0249, 0.9956], ["Ga", 0.5417, 0.7198, 0.0044], ["Ga", 0.7367, 0.4985, 0.0115], ["Si", 0.0714, 0.8538, 0.5667], ["O", 0.4157, 0.3671, 0.9675], ["N", 0.0043, 0.9222, 0.5267], ["Si", 0.5507, 0.6285, 0.7935], ["Si", 0.1544, 0.6325, 0.6052], ["Si", 0.8309, 0.2754, 0.8353], ["O", 0.5111, 0.3442, 0.7572], ["Si", 0.6343, 0.453, 0.862], ["O", 0.8515, 0.8911, 0.4619], ["O", 0.5872, 0.5584, 0.6197], ["N", 0.8003, 0.0729, 0.5217], ["Si", 0.5538, 0.5723, 0.6676], ["O", 0.64, 0.7256, 0.7763], ["La", 0.5471, 0.8327, 0.5242], ["O", 0.6219, 0.3456, 0.593], ["O", 0.2883, 0.2998, 0.6541], ["O", 0.6595, 0.6167, 0.9837], ["O", 0.2514, 0.5269, 0.5972], ["Si", 0.1936, 0.4781, 0.8074], ["Si", 0.4193, 0.8608, 0.9393], ["O", 0.4405, 0.2203, 0.5919], ["N", 0.1666, 0.7263, 0.5636], ["O", 0.3246, 0.4264, 0.7981], ["Si", 0.3408, 0.1, 0.9104], ["Si", 0.9735, 0.0676, 0.7159], ["O", 0.94, 0.7886, 0.9347], ["O", 0.6079, 0.7946, 0.872], ["La", 0.7115, 0.8712, 0.74], ["N", 0.0389, 0.2661, 0.9456], ["O", 0.2692, 0.7513, 0.4875], ["O", 0.576, 0.9979, 0.7237], ["Si", 0.7436, 0.0023, 0.5643], ["O", 0.6073, 0.5225, 0.8195], ["Si", 0.0412, 0.4626, 0.733], ["O", 0.9186, 0.9622, 0.7497], ["O", 0.9041, 0.4333, 0.7288], ["N", 0.9996, 0.0225, 0.959], ["O", 0.4252, 0.2178, 0.9084], ["Si", 0.5255, 0.2956, 0.562], ["N", 0.1175, 0.0219, 0.7291], ["O", 0.088, 0.8073, 0.7677], ["O", 0.9634, 0.0059, 0.6703], ["Si", 0.1735, 0.4693, 0.4733], ["Si", 0.225, 0.0026, 0.8278], ["N", 0.645, 0.1312, 0.4534], ["O", 0.6377, 0.5503, 0.5426], ["O", 0.2344, 0.3095, 0.5752], ["O", 0.8556, 0.1322, 0.8386], ["Si", 0.4884, 0.0719, 0.695], ["Si", 0.4918, 0.5346, 0.525], ["Si", 0.9129, 0.3606, 0.4968], ["O", 0.4911, 0.925, 0.475], ["O", 0.9726, 0.2905, 0.5325], ["O", 0.1159, 0.4034, 0.6959], ["Si", 0.7297, 0.2809, 0.9562], ["Si", 0.2535, 0.0896, 0.742], ["O", 0.8367, 0.3079, 0.7886], ["N", 0.2918, 0.0378, 0.7858], ["Si", 0.0552, 0.9453, 0.7706], ["O", 0.0023, 0.4748, 0.9135], ["O", 0.6458, 0.683, 0.6805], ["O", 0.195, 0.6189, 0.7961], ["O", 0.8674, 0.6481, 0.5457], ["O", 0.8238, 0.0121, 0.6049], ["O", 0.7163, 0.2965, 0.7219], ["Si", 0.3133, 0.7071, 0.6785], ["Si", 0.0817, 0.1232, 0.9346], ["N", 0.2301, 0.1017, 0.9457], ["Si", 0.7684, 0.5933, 0.516], ["N", 0.6582, 0.1664, 0.9791], ["O", 0.2346, 0.4826, 0.9314], ["N", 0.3721, 0.7746, 0.8975], ["O", 0.1969, 0.6851, 0.6488], ["O", 0.0305, 0.4019, 0.4686], ["O", 0.504, 0.5289, 0.4773], ["O", 0.0554, 0.1244, 0.8852], ["Si", 0.8493, 0.3025, 0.7397], ["O", 0.7764, 0.9283, 0.9522], ["O", 0.3476, 0.839, 0.6674], ["Si", 0.9679, 0.0541, 0.8549], ["Si", 0.0784, 0.7456, 0.9314], ["Si", 0.6781, 0.474, 0.5947], ["O", 0.7885, 0.8632, 0.6647], ["Si", 0.2417, 0.3376, 0.6994], ["O", 0.2977, 0.0938, 0.5323], ["O", 0.6168, 0.3545, 0.9404], ["N", 0.2827, 0.3749, 0.4559], ["O", 0.0182, 0.5937, 0.608], ["La", 0.0919, 0.1268, 0.5243], ["O", 0.5392, 0.7937, 0.9532], ["O", 0.828, 0.4775, 0.4967], ["O", 0.5746, 0.4467, 0.6885], ["O", 0.4492, 0.6928, 0.8228], ["O", 0.3471, 0.0536, 0.7045], ["O", 0.7685, 0.8693, 0.5412], ["O", 0.1669, 0.457, 0.8545], ["O", 0.7073, 0.5423, 0.8902], ["Si", 0.2259, 0.7863, 0.8815], ["Si", 0.9537, 0.3358, 0.9098], ["N", 0.0659, 0.0054, 0.818], ["N", 0.8188, 0.4697, 0.5966], ["O", 0.607, 0.2388, 0.5259], ["O", 0.4714, 0.5712, 0.7578], ["O", 0.2345, 0.8584, 0.84], ["O", 0.2359, 0.2294, 0.7306], ["O", 0.2691, 0.1028, 0.6138], ["O", 0.5015, 0.4248, 0.8826], ["Si", 0.9097, 0.9387, 0.933], ["O", 0.9415, 0.3312, 0.8605], ["Si", 0.8659, 0.9295, 0.5089], ["O", 0.0551, 0.6057, 0.7319], ["O", 0.9051, 0.9519, 0.8831], ["O", 0.5935, 0.8236, 0.6195], ["Si", 0.5818, 0.3238, 0.7149], ["O", 0.261, 0.7065, 0.7244], ["O", 0.5171, 0.213, 0.6933], ["O", 0.3347, 0.8635, 0.9781], ["O", 0.1755, 0.954, 0.5758], ["O", 0.4199, 0.6163, 0.6709], ["N", 0.6005, 0.0097, 0.5699], ["N", 0.2207, 0.5168, 0.5201], ["O", 0.508, 0.0288, 0.6486], ["O", 0.283, 0.0715, 0.8666], ["N", 0.1323, 0.6669, 0.8908], ["O", 0.8096, 0.27, 0.4756], ["La", 0.7251, 0.7131, 0.9229], ["Si", 0.3101, 0.2402, 0.611], ["Si", 0.4816, 0.3425, 0.9227], ["Si", 0.8977, 0.927, 0.6354], ["O", 0.0982, 0.4198, 0.7764], ["Si", 0.7031, 0.7613, 0.6433], ["O", 0.3315, 0.4343, 0.7178], ["O", 0.799, 0.6978, 0.6162], ["O", 0.7046, 0.3303, 0.8512], ["Si", 0.2578, 0.6681, 0.5265], ["Si", 0.3013, 0.0196, 0.5723], ["O", 0.7149, 0.6879, 0.4842], ["Si", 0.4788, 0.7577, 0.8637], ["Si", 0.2832, 0.4386, 0.5597], ["O", 0.8234, 0.2717, 0.9196], ["O", 0.4013, 0.9236, 0.5855], ["Si", 0.1353, 0.5162, 0.8983], ["O", 0.1585, 0.861, 0.9179], ["O", 0.4351, 0.9945, 0.9223], ["N", 0.4337, 0.4149, 0.5488], ["Si", 0.1521, 0.6857, 0.7553], ["N", 0.0073, 0.8538, 0.6133], ["O", 0.4088, 0.6503, 0.539], ["O", 0.8154, 0.3684, 0.9862], ["La", 0.181, 0.9369, 0.6575], ["Si", 0.7082, 0.1712, 0.4974], ["N", 0.9306, 0.1991, 0.7202], ["Si", 0.8819, 0.5985, 0.5932], ["O", 0.1154, 0.1363, 0.4515], ["Si", 0.4083, 0.4425, 0.7591], ["Si", 0.5303, 0.953, 0.6092], ["N", 0.1311, 0.5877, 0.4456], ["O", 0.1035, 0.6787, 0.9735]]}, "definitions": "The barrier for holes is the channel's valence edge less the insulator's, and that for electrons is the insulator's conduction edge less the channel's. By our own rule, the glass's valence edge passes over one filled level for every 20 anions, which in oxides usually puts it 0.2 to 0.7 eV under the highest, and with nitrogen can put it further. Its conduction edge passes over up to as many empty levels that are spread over fewer than ten atoms.", "run_times": ["r²SCAN and HSE06 on the channel's crystal in our DFT code (8 atoms): 46 s on 16 vCPUs (Intel Xeon).", "melt, quench and vibrations of the glass with PET-MAD, 6 runs (111 atoms): 949 to 2,438 s each on 4 vCPUs (AMD EPYC, Intel Xeon).", "r²SCAN relaxation of the glass in our DFT code, 6 runs (111 atoms): 104 to 341 s each on 16 vCPUs (AMD EPYC, Intel Xeon).", "levels of the glass in our DFT code, once with HSE06 and twice with dielectric-dependent PBE0, 6 runs (111 atoms): 205 to 1,278 s each on 16 vCPUs (AMD EPYC, Intel Xeon).", "melt and quench of the insulator on the channel with PET-MAD, 10 runs (246 atoms): 539 to 1,378 s each on 16 vCPUs (AMD EPYC, Intel Xeon).", "r²SCAN relaxation of the stack in our DFT code, 10 runs (246 atoms): 223 to 538 s each on 16 vCPUs (AMD EPYC, Intel Xeon)."]}